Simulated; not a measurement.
{"formula": "ZrNb2Si", "space_group": "Cmcm", "property": "relaxed structure and formation energy", "method": {"name": "r²SCAN", "program": "dft", "known_error": "On alloys and other crystals with few anions or none in our tests, it missed measured formation enthalpies by 0.05 eV per atom and volumes by 1.5% on average. Its competing phases and elements may have used any of our builds. Put on one zero, their energies agreed within 0.13 meV per atom in nine of ten, but about one magnetic run in fifty ended in another state."}, "notes": ["A learned potential took the relaxation's first steps, and DFT finished it. No distortion of lower symmetry was looked for, except any that an order of spins or orbitals brings, so the crystal may be unstable against one.", "The hull is built from a list of measured and predicted phases of these elements, in the same method. Most of those were relaxed by a learned potential and then loosely by DFT, which in a few left the potential's cell as it was.", "In our tests the cohesive energies of 22 transition metals missed by 0.4 eV per atom on average, and a compound carries its elements' errors in proportion.", "The states at the Fermi level are averaged over about 0.1 eV.", "The formation energy is relative to ω-Zr (lower in r²SCAN than its usual form), bcc Nb and diamond Si.", "Our list of phases has no other structure of this formula, so none was compared."], "values": {"formation_energy_eV_per_atom": -0.512, "energy_above_hull_meV_per_atom": 96, "cohesive_energy_eV_per_atom": 6.32, "band_gap_eV": 0.0, "states_at_fermi_level_per_eV_per_atom": 0.76, "unenhanced_sommerfeld_coefficient_mJ_per_K2_per_mol_of_atoms": 1.8, "density_g_per_cm3": 6.9, "volume_Å3_per_atom": 18.37, "magnetic_order": "none", "dimensions_of_bonding": 3, "is_polar": false, "nearest_neighbours_Å": {"Nb–Si": 2.61, "Zr–Si": 2.8}, "neighbours": {"Zr": "3 Si (2 at 2.80 and 1 at 2.88 Å), 10 Nb (4 at 3.10, 4 at 3.18 and 2 at 3.50 Å) and 2 Zr at 3.60 Å", "Nb": "3 Si (2 at 2.61 and 1 at 2.70 Å), 4 Nb (2 at 2.89, 1 at 3.03 and 1 at 3.26 Å) and 5 Zr (2 at 3.10, 2 at 3.18 and 1 at 3.50 Å)", "Si": "6 Nb (4 at 2.61 and 2 at 2.70 Å) and 3 Zr (2 at 2.80 and 1 at 2.88 Å)"}, "shortest_distances_of_other_pairs_Å": {"Si–Si": 3.6}, "lowest_mixture_of_other_formulas": [{"formula": "ZrNbSi", "space_group": "Pnma", "share_of_atoms": 0.75, "formation_energy_eV_per_atom": -0.809, "structure_is_from": "OQMD"}, {"formula": "Nb", "share_of_atoms": 0.25}], "energy_above_that_mixture_meV_per_atom": 96}, "structure": {"cell": {"a": 3.595, "b": 10.053, "c": 8.13}, "sites": [["Zr", "4c", 0, 0.047, 0.25], ["Nb", "8f", 0, 0.3549, 0.0495], ["Si", "4c", 0, 0.7601, 0.25]], "relaxed_in": "r²SCAN", "before_relaxation": {"source": "a calculated one from the Alexandria database", "space_group": "Cmcm", "cell": {"a": 3.593, "b": 10.048, "c": 8.178}, "sites": [["Zr", "4c", 0, 0.0462, 0.25], ["Nb", "8f", 0, 0.3554, 0.049], ["Si", "4c", 0, 0.7602, 0.25]]}}, "notes_on_the_results": {"notes": ["No lower state came from starting with parallel or opposed spins."]}, "run_times": {"relaxation_and_ground_state": ["The learned potential PET-MAD, first guess at the structure, which DFT may not use (8 atoms): 13 s on 4 vCPUs (AMD EPYC).", "r²SCAN single point, 10 runs (8 atoms): from 8 s (240 k-points, spin-polarised, light settings) to 26 s (600 k-points) on 4 vCPUs, summing to 2.4 min.", "r²SCAN single point, 2 runs (16 atoms, spin-polarised, light settings): 32 s (150 k-points) and 36 s (120 k-points) on 16 vCPUs (Intel Xeon).", "r²SCAN relaxation (8 atoms, 240 k-points, 7 steps): 13 s on 16 vCPUs (Intel Xeon).", "r²SCAN single point with band energies (8 atoms, 288 k-points, bands at 270 k-points): 9 s on 16 vCPUs (Intel Xeon).", "Together these used 34 vCPU-minutes."]}}